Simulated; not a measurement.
{"material": "amorphous Ta₃₈Ga₃₇Ti₂₅ oxide", "nominal_atomic_percent": {"Ga": 12.31, "O": 66.72, "Ta": 12.65, "Ti": 8.32}, "how_its_cells_were_made": "The learned potential PET-MAD-S 1.6 cooled 6 melts of about 96 atoms (starting temperature 3900 to 4300 K) at 86 to 95 K/ps, with its pressure corrected to DFT's, to 45% of their starting temperature, and then to 300 K in a few ps. VASP, in r²SCAN+rVV10 without spin, then relaxed each glass's atoms and volume at 0 K. Springs kept the hot anions from pairing. So fast a quench leaves more disorder than a real glass has, and the composition may really crystallise or unmix.", "cell": "Number 4 of 6. One cell's values scatter about the glass's.", "atoms_in_the_cell": {"Ga": 11, "O": 65, "Ta": 13, "Ti": 8}, "structure": {"method": "A learned potential's quench, last relaxed in r²SCAN+rVV10 by our DFT code.", "cubic_cell_side_angstrom": 10.814, "positions_angstrom": {"Ga": [[2.67, 3.12, 9.04], [7.0, 2.48, 1.46], [2.38, 6.25, 1.93], [5.51, 6.49, 9.76], [1.24, 9.29, 7.96], [2.11, 2.33, 4.7], [5.43, 9.53, 4.79], [10.04, 6.97, 2.38], [10.62, 4.09, 1.9], [1.53, 6.91, 5.73], [4.12, 8.58, 7.86]], "O": [[7.51, 9.95, 8.15], [1.76, 1.24, 6.32], [9.71, 4.3, 3.58], [3.53, 4.82, 2.23], [1.79, 7.54, 7.46], [5.65, 5.26, 6.27], [10.73, 0.22, 10.76], [8.51, 2.05, 4.17], [7.28, 9.18, 5.28], [2.49, 8.01, 2.48], [2.37, 6.29, 0.11], [5.01, 8.09, 6.34], [0.14, 2.03, 4.64], [0.62, 5.79, 2.33], [3.1, 6.31, 5.03], [0.09, 10.69, 7.83], [8.6, 4.17, 8.52], [9.88, 3.8, 0.2], [5.08, 7.98, 3.82], [3.95, 7.09, 8.95], [2.89, 9.91, 7.35], [7.13, 8.23, 2.24], [0.19, 5.67, 9.19], [10.57, 3.1, 6.97], [5.7, 6.17, 0.73], [3.56, 10.21, 4.5], [0.85, 10.68, 3.08], [6.0, 0.05, 3.52], [0.04, 5.91, 5.9], [10.59, 2.08, 2.01], [6.66, 7.94, 9.52], [6.36, 1.0, 9.25], [6.84, 3.08, 10.58], [8.35, 4.35, 5.76], [1.06, 8.61, 9.68], [9.99, 10.71, 5.16], [6.11, 2.8, 4.38], [3.8, 1.94, 8.2], [9.38, 8.06, 9.38], [9.34, 7.38, 3.99], [8.26, 9.73, 0.21], [3.02, 2.05, 3.1], [8.68, 6.16, 1.47], [10.6, 8.43, 1.43], [2.5, 1.4, 0.52], [9.55, 8.5, 6.71], [6.41, 5.77, 3.86], [4.03, 3.34, 10.4], [5.44, 0.17, 6.41], [5.9, 4.88, 8.91], [8.64, 1.26, 6.95], [1.57, 4.06, 4.88], [7.67, 6.57, 7.45], [5.86, 10.33, 0.84], [8.09, 1.07, 1.86], [5.18, 2.26, 1.95], [8.95, 9.97, 3.12], [1.09, 8.53, 4.93], [2.58, 4.81, 8.39], [6.43, 2.8, 7.53], [3.9, 1.99, 5.35], [1.52, 3.57, 1.16], [0.92, 2.67, 9.41], [7.38, 4.07, 2.29], [4.73, 9.7, 9.17]], "Ta": [[7.22, 4.77, 7.3], [6.94, 6.37, 2.1], [1.97, 6.4, 9.16], [6.9, 0.91, 7.42], [10.58, 4.19, 5.32], [10.24, 9.23, 10.66], [9.76, 0.95, 3.29], [9.05, 8.95, 4.93], [10.56, 1.17, 6.53], [2.08, 9.41, 3.62], [6.39, 9.85, 9.91], [4.93, 6.58, 5.07], [3.35, 3.1, 1.49]], "Ti": [[10.22, 4.05, 9.3], [5.64, 3.03, 9.38], [4.96, 1.58, 3.75], [0.82, 1.81, 0.34], [7.33, 10.07, 1.93], [7.66, 3.71, 4.07], [8.29, 8.18, 8.02], [3.55, 0.83, 6.78]]}}, "density": {"method": "The volume that VASP's r²SCAN+rVV10 gave after the learned potential's quench.", "known_error": "It was 4% from the measured density (root mean square) in 45 oxide glasses and dense films.", "g_per_cm3": 5.96}, "thermal_conductivity": {"method": "Calculated by the harmonic theory of Allen and Feldman, in r²SCAN+rVV10 without spin, by our plane-wave PAW DFT code. That relaxed the cell's atoms again at its volume, to 0.003 eV/Å, and found its force constants by perturbation theory, at 500 eV and Γ. They were interpolated to 4×4×4 wavevectors, with the long-ranged forces of the Born charges. A mode's diffusivity sums its couplings to the others by the heat flux, and we gave that sum's delta function a Gaussian's standard deviation of 1.1 meV, which is four spacings of the lower half of the modes. The modes have Bose–Einstein statistics, and the structure is frozen at every temperature. Anharmonicity, the long free paths of sound waves, any electrons' heat and a film's interfaces are left out.", "known_error": "It usually reads low, and it failed its check on films. For about 55 bulk oxide glasses at room temperature, it gave a median 0.8 of the measured value, and 0.65 to 1.1 for eight in ten. About a quarter of those were measured as diffusivities, which we multiplied by our own heat capacities. For 19 oxide and nitride films the median was 0.8 too, but that range was 0.5 to 1.6, and it predicted the changes between one laboratory's films no better than assuming none. In–Zn and In–Ga–Zn oxides read 0.45 to 0.75, and no oxide of Hf or Zr could be checked. Other temperatures are nearly unchecked, and the cold values can be much lower still, as Si₃N₄'s was at 100 K.", "cautions": ["Some of these results are doubtful; see the notes after them."], "at_300_k_w_per_m_k": 0.745, "along_x_y_and_z_at_300_k_w_per_m_k": [0.75, 0.786, 0.7], "by_temperature_w_per_m_k": {"100 K": 0.388, "150 K": 0.522, "200 K": 0.619, "250 K": 0.691, "300 K": 0.745, "400 K": 0.817, "500 K": 0.859, "600 K": 0.885}, "notes_on_the_results": {"cautions": ["In this cell, some interpolated modes away from Γ are imaginary, and are left out."]}}, "dielectric_response": {"method": "Perturbation theory in r²SCAN+rVV10 by our DFT code, on a shifted 2×2×2 mesh, with the ions' part from the harmonic modes at Γ. One soft mode can dominate that part in a cell.", "known_error": "These weren't themselves checked against measurements. In 356 oxide cells both constants were a median 2% above those of a method in VASP, whose static constant erred by about 25% against measured oxides. That one was 1.6 to 1.8 times too high for five of nine films with much La or Zr, and only 0.4 to 0.6 of the four highest measured constants, those of Nb₂O₅, SrTa₂O₆, LaLuO₃ and a bismuth borate.", "electronic_dielectric_constant": 4.15, "static_dielectric_constant": 23.4, "mean_born_charges_e": {"Ga": 3.3, "O": -2.32, "Ta": 5.77, "Ti": 4.92}}, "run_times": ["r²SCAN+rVV10 relaxation, perturbation theory with a field and Allen–Feldman sums in our DFT code (97 atoms): 574 s on 16 vCPUs (AMD EPYC)."]}